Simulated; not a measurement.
{"formula": "BaTe", "space_group": "Fm-3m", "property": "relaxed structure and ground state", "method": {"name": "r²SCANh", "program": "dft", "in_general": "The crystal is relaxed with density functional theory in a plane-wave PAW code, using r²SCANh, a hybrid of r²SCAN with a tenth of exact exchange, with spin. DFT starts from a learned potential's guess (PET-MAD or PET-OMat) where that lies near the starting structure, and from the starting structure too where the guess goes far. A few collinear magnetic orders are tried wherever a moment survives, and the relaxation keeps the starting symmetry unless such an order lowers it. All this is at 0 K, for perfectly ordered crystals, without zero-point energy, spin–orbit coupling, a Hubbard U or long-range dispersion forces. Here r²SCAN relaxes each crystal first and searches its magnetic orders. r²SCANh then relaxes it again on a coarser k-mesh, and its energy is corrected to the usual mesh by the change that r²SCAN shows between the two. That leaves an error of about 2 meV per atom in an insulator, and up to 20 in a metal. Where both functionals give a crystal no moments and a gap of over 0.15 eV, and r²SCAN shows that the coarser mesh displaces its structure, that is corrected in the same way.", "caveats": ["Spin–orbit coupling, which is left out, may narrow this gap. In our tests on 257 tellurides, pooled over methods from PBE and r²SCAN to hybrids and G₀W₀, it took 0.2 eV off the gap in the median, and up to 0.6."]}, "structure": {"cell": {"a": 7.06}, "sites": [["Ba", "4a", 0, 0, 0], ["Te", "4b", 0.5, 0.5, 0.5]], "relaxed_in": "r²SCANh", "starting_structure": "a measured one from the Crystallography Open Database", "before_relaxation": {"space_group": "Fm-3m", "cell": {"a": 6.986}, "sites": [["Ba", "4a", 0, 0, 0], ["Te", "4b", 0.5, 0.5, 0.5]]}}, "values": {"volume_Å3_per_atom": 44.0, "density_g_per_cm3": 5.0, "formation_energy_eV_per_atom": -2.185, "band_gap_eV": 2.48, "least_direct_gap_eV": 2.86, "magnetic_order": "none"}, "measured": ["Measured at an unlisted temperature: a = 6.986 Å (Wyckoff, Crystal Structures, volume 1, 1963; COD 9008602). The relaxed volume is 3.2% larger."], "notes_on_the_results": {"notes": ["Relaxed BaTe: space group Fm-3m, 2 atoms in the primitive cell, 44.00 Å³ per atom, 5.00 g/cm³", "Neighbours: Ba has 6 Te at 3.53 Å [BaTe₆ octahedron]. Te has 6 Ba at 3.53 Å.", "Formation energy: −2.185 eV per atom, from bcc Ba (space group Im-3m) and trigonal Te (space group P3_121).", "Magnetism: no moments.", "r²SCAN had relaxed the crystal to 44.04 Å³ per atom.", "Band gap (r²SCANh): 2.48 eV, indirect, from Γ to X. The least direct gap is 2.86 eV, at X. Spin–orbit coupling, which is left out, may narrow this gap. In our tests on 257 tellurides, pooled over methods from PBE and r²SCAN to hybrids and G₀W₀, it took 0.2 eV off the gap in the median, and up to 0.6. On this structure r²SCAN's gap is 2.00 eV, and its least direct gap is 2.36 eV."]}, "run_times": {"this_calculation": ["r²SCAN single point, 3 runs (2 atoms): from 1 s (432 k-points) to 2 s (5×5×5 k-mesh, spin-polarised) on 4 vCPUs (AMD EPYC), summing to 4 s.", "r²SCAN relaxation, 2 runs (2 atoms): 2 s (5×5×5 k-mesh, 4 steps) and 3 s (432 k-points, 3 steps) on 4 vCPUs (AMD EPYC).", "r²SCANh relaxation (2 atoms, 4×4×4 k-mesh, 3 steps): 38 s on 16 vCPUs (AMD EPYC).", "r²SCAN single point with band energies, 3 runs (2 atoms, 5×5×5 k-mesh): from 1 s (bands at 12 k-points) to 2 s (bands at 47 k-points) on 4 vCPUs (AMD EPYC), summing to 4 s.", "r²SCANh single point with band energies (2 atoms, 5×5×5 k-mesh, bands at 1 k-point): 7 s on 16 vCPUs (AMD EPYC).", "Together these used 13 vCPU-minutes."]}}